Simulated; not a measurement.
{"formula": "TaPd7Pt4", "space_group": "P-1", "property": "plasma frequency and Fermi velocity", "method": {"name": "r²SCAN", "program": "The DFT code and BoltzTraP2 26.3.1", "known_error": "In our tests on 28 metals, its plasma frequencies missed the measured ones by 13% in the median and were mostly too high, most of all in the magnets Fe and FeSn, at 1.7 and 2.6 times the measured."}, "notes": ["The sums over the Fermi surface are at 300 K, without spin–orbit coupling. The plasma frequency is Drude's, unscreened. All electrons are taken to have one mean free path λ, which isn't calculated. Correlations that make electrons heavier are left out."], "caution": "Some of these results are doubtful; see the notes after them.", "structure": {"cell": {"a": 4.793, "b": 5.569, "c": 7.367, "alpha": 67.7, "beta": 89.96, "gamma": 90.09}, "sites": [["Ta", "1a", 0, 0, 0], ["Pd", "1c", 0, 0.5, 0], ["Pd", "2i", 0.1672, 0.0852, 0.3285], ["Pd", "2i", 0.3353, 0.6666, 0.6656], ["Pd", "2i", 0.4995, 0.7516, 0.9995], ["Pt", "2i", 0.164, 0.5904, 0.3272], ["Pt", "2i", 0.328, 0.1637, 0.6754]], "relaxed_in": "r²SCAN", "starting_structure": "a calculated one from the Alexandria database"}, "values": {"plasma_frequency_eV": 3.77, "rms_fermi_velocity_1e5_m_per_s": 2.92, "resistivity_times_mean_free_path_1e-16_ohm_m2": 11.9, "lowest_plasma_frequency_eV": 3.16, "highest_plasma_frequency_eV": 4.51, "resistivity_times_mean_free_path_along_best_axis_1e-16_ohm_m2": 9.17, "resistivity_times_mean_free_path_along_worst_axis_1e-16_ohm_m2": 15.4}, "ground_state": {"method": "r²SCAN", "program": "dft", "energy_above_hull_meV_per_atom": 37, "magnetic_order": "none"}, "notes_on_the_results": {"notes": ["The plasma frequency is 4.51 eV at 2° from b, 3.50 at 9° from a and 3.16 at 9° from the normal to the ab plane, with a root mean square of 3.77. On their own k-mesh, these sums have 0.97 states per eV and atom at the Fermi level.", "The resistivity times λ is 9.17 × 10⁻¹⁶ Ω m² at 3° from b, 12.8 at 3° from a and 15.4 at 2° from the normal to the ab plane, with a harmonic mean of 11.9.", "These figures aren't quite converged: between the two densest k-meshes that were used, the lowest, the middle and the highest plasma frequency differ by 0.12, 0.13 and 0.18 eV, and their root mean square by 4%.", "A check of the slopes at some points suggests that the interpolation makes the plasma frequency about 3% too low."]}, "run_times": {"this_property": ["r²SCAN single point with band energies, 34 runs (12 atoms, 240 k-points): from 20 s (bands at 762 k-points) to 83 s (bands at 761 k-points) on 16 vCPUs, summing to 28 min.", "BoltzTraP2, band interpolation and Boltzmann transport, 3 runs (12 atoms, 12 bands): from 4 s (211 irreducible k-points) to 13 s (1,651 irreducible k-points) on 4 vCPUs (AMD EPYC), summing to 22 s.", "BoltzTraP2, band interpolation and Boltzmann transport, 2 runs (12 atoms, 12 bands): 50 s (4,754 irreducible k-points) and 11 min (13,704 irreducible k-points) on 32 vCPUs (AMD EPYC).", "Together these used 14 vCPU-hours."]}}